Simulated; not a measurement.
{"formula": "ScAl7N8", "space_group": "Cm", "property": "a dopant's or impurity's charge states, levels and formation energy", "of": {"defect": "Au on Al's site", "site": ["Al", "2a", 0.5068, 0, 0.0055]}, "series": ["Guests on Al's site in ScAl7N8 (Cm)", "Au on Al's site in different crystals"], "results": {"r²SCAN": {"method": {"name": "r²SCAN supercell at one k-point, searched from several starting structures in PBEsol, corrected for its size, and set against HSE06's band edges, with the energies of the states that are stable or nearly so from a larger supercell of 128 atoms", "program": "VASP 6.6.1 for the supercells and the alignment of the band edges, and our DFT code for the host's permittivities, gap in HSE06 and competing phases, with our own scripts for the search, the relaxations and the size correction", "known_error": "As it's run here, against 33 measured levels of 4d and 5d metals on a site (21 in Si or Ge), this method was 0.18 eV off on average, or 14% of the gap (35% at worst), and mostly too high, where guessing mid-gap is 26% off. Any that it didn't find in the gap (5) count as at its edge. That passed our mark. The tests of the method as it's run here weren't blind: the calculation, and our rules for which values count, were refined after results on those cases had been seen, though nothing was fitted to them. Formation energies were checked only for 8 interstitial 3d metals in Si, and were 0.43 eV (16%) from measured ones on average, and mostly too low.", "formation_energies": "They are VASP's, all lowered by 0.05 eV, which is our DFT code's difference from it on single points at a charge of −2, each with its own elements. That is because VASP's PAW files here are lighter."}, "values": {"host_band_gap_in_HSE06_eV": 5.35, "stable_charges": [2, 1, 0, -1, -2], "transition_levels": [{"charges": "+2/+1", "above_valence_band_eV": 0.52, "below_conduction_band_eV": 4.82}, {"charges": "+1/0", "above_valence_band_eV": 1.4, "below_conduction_band_eV": 3.95}, {"charges": "0/-1", "above_valence_band_eV": 2.1, "below_conduction_band_eV": 3.24}, {"charges": "-1/-2", "above_valence_band_eV": 2.67, "below_conduction_band_eV": 2.68}], "formation_energy_with_fermi_level_at_valence_band_top_eV": {"+4": 4.2, "+3": 3.93, "+2": 3.83, "+1": 4.35, "0": 5.75, "-1": 7.85, "-2": 10.52, "-3": 16.5, "-4": 21.8}, "formation_energy_with_fermi_level_in_mid_gap_eV": 5.17, "growth_for_these_energies": {"favours_the_defect": "most", "chemical_potentials_from_elements_at_0_K_eV": {"Au": 0.0, "Al": -2.23}, "in_equilibrium_with": ["the phases into which the crystal would decompose, in its place", "elemental Au", "N₂ gas at 1000 K and 1 bar", "solid AlN from the Materials Project"]}, "unpaired_electrons": {"+2": null, "+1": 1, "0": null, "-1": 1, "-2": 0}, "capture_of_a_carrier": {"charge_before": -1, "captures": "electron", "zero_phonon_line_eV": 2.68, "relaxation_energy_eV": 0.52, "mean_phonon_energy_meV": 78, "huang_rhys_factor": 6.6, "classical_barrier_to_nonradiative_capture_eV": 2.27, "emission_peak_if_radiative_eV": 2.16, "emission_width_at_300_K_eV": 0.5}}, "bader_charges": {"method": "Bader's partition of r²SCAN's density in our DFT code, on VASP's structures and spins, in units of e. They are usually much smaller than formal charges.", "by_the_cell's_charge": {"+2": {"guest": 0.85, "atom_that_it_replaces": 2.5, "nearest_neighbours": [{"element": "N", "count": 5, "mean_charge": -1.86, "in_the_perfect_crystal": -2.4}]}, "+1": {"guest": 0.72, "atom_that_it_replaces": 2.5, "nearest_neighbours": [{"element": "N", "count": 5, "mean_charge": -1.94, "in_the_perfect_crystal": -2.4}]}, "0": {"guest": 0.48, "atom_that_it_replaces": 2.5, "nearest_neighbours": [{"element": "N", "count": 4, "mean_charge": -1.96, "in_the_perfect_crystal": -2.42}]}, "−1": {"guest": 0.27, "atom_that_it_replaces": 2.5, "nearest_neighbours": [{"element": "N", "count": 4, "mean_charge": -2.06, "in_the_perfect_crystal": -2.42}]}, "−2": {"guest": 0.01, "atom_that_it_replaces": 2.5, "nearest_neighbours": [{"element": "N", "count": 4, "mean_charge": -2.15, "in_the_perfect_crystal": -2.42}]}}}, "second_code": {"method": "Our DFT code repeated the stable states in r²SCAN as single points on VASP's structures and spins, with its own PAW files and its own energies of the elements. It then searched each for a lower electronic state, with the spin free and the atoms held. The structures, the band edges, any change in a larger supercell and any hydrogen-like estimate are taken from the first calculation, so those aren't checked.", "levels_above_valence_band": {"(+2/+1)": {"VASP_eV": 0.52, "dft_eV": 0.53, "difference_as_percent_of_the_gap": 0.2}, "(+1/0)": {"VASP_eV": 1.4, "dft_eV": 1.4, "difference_as_percent_of_the_gap": 0.0}, "(0/−1)": {"VASP_eV": 2.1, "dft_eV": 2.1, "difference_as_percent_of_the_gap": -0.1}, "(−1/−2)": {"VASP_eV": 2.67, "dft_eV": 2.65, "difference_as_percent_of_the_gap": -0.3}}, "formation_energy_from_the_elements_in_mid_gap": {"VASP_eV": 7.45, "dft_eV": 7.4, "difference_as_percent": -0.6}, "search_by_charge": {"+2": "It found no state more than 0.05 eV lower.", "+1": "It found no state more than 0.05 eV lower.", "0": "It found no state more than 0.05 eV lower.", "−1": "It found no state more than 0.05 eV lower.", "−2": "It found no state more than 0.05 eV lower."}}, "g0w0": {"method": "Our DFT code ran G₀W₀ from r²SCAN, without spin–orbit coupling, on the host's own cell, with a k-mesh of 3×3×3, and on the defect's closed shells, with the supercell's 64 sites and one k-point. A closed shell's quasiparticle gives the level with the atoms held, and our own code corrects that for the cell's size, taking its charge as a point. VASP's energy of the relaxation that follows is added where an electron leaves, and subtracted where one arrives. A level that takes several electrons at once is the mean of its steps. These levels weren't converged in the cell's size or checked against measurements, and a d or f level can depend strongly on the functional from which G₀W₀ starts.", "host's_gap_eV": 5.98, "levels": {"(−1/−2)": {"r²SCAN's_level_as_percent_of_HSE06's_gap": 50, "G₀W₀'s_level_above_its_valence_band_eV": 2.78, "as_percent_of_its_gap": 47, "steps": [{"from_charge": -2, "to_charge": -1, "G₀W₀'s_level_with_the_atoms_held_eV": 2.21, "r²SCAN's_relaxation_energy_eV": 0.49, "change_in_a_larger_supercell_eV": 0.08}]}}}}, "HSE06": {"method": {"name": "HSE06 supercell at one k-point, with the atoms relaxed from where r²SCAN left them after a search in PBEsol, and corrected for its size, with r²SCAN's changes of energy in a larger supercell of 128 atoms", "program": "Our DFT code, after the semilocal runs in VASP 6.6.1, with our own scripts for the search, the relaxations and the size correction", "known_error": "As it's run here, against 33 measured levels of 4d and 5d metals on a site (21 in Si or Ge), this method was 0.12 eV off on average, or 10% of the gap (32% at worst), and mostly too high, where guessing mid-gap is 26% off. Any that it didn't find in the gap (6) count as at its edge. That passed our mark. The tests of the method as it's run here weren't blind: the calculation, and our rules for which values count, were refined after results on those cases had been seen, though nothing was fitted to them."}, "values": {"host_band_gap_eV": 5.35, "stable_charges": [4, 1, 0, -1, -2], "further_charges_may_be_stable": true, "transition_levels": [{"charges": "+4/+1", "above_valence_band_eV": 0.23, "below_conduction_band_eV": 5.12}, {"charges": "+1/0", "above_valence_band_eV": 1.17, "below_conduction_band_eV": 4.18}, {"charges": "0/-1", "above_valence_band_eV": 1.91, "below_conduction_band_eV": 3.43}, {"charges": "-1/-2", "above_valence_band_eV": 2.48, "below_conduction_band_eV": 2.87}], "capture_of_a_carrier": {"charge_before": -1, "captures": "electron", "zero_phonon_line_eV": 2.87, "relaxation_energy_eV": 0.58, "mean_phonon_energy_meV": 78, "huang_rhys_factor": 7.4, "classical_barrier_to_nonradiative_capture_eV": 2.25, "emission_peak_if_radiative_eV": 2.29, "emission_width_at_300_K_eV": 0.53}}}, "DD-RSH-CAM": {"method": {"name": "DD-RSH-CAM supercell at one k-point, with the atoms relaxed from where r²SCAN left them after a search in PBEsol, and also from where the other hybrid did, and from its own state with a further hole, and corrected for its size, with r²SCAN's changes of energy in a larger supercell of 128 atoms", "program": "Our DFT code, after the semilocal runs in VASP 6.6.1, with our own scripts for the search, the relaxations and the size correction", "known_error": "As it's run here, against 31 measured levels of 4d and 5d metals on a site (21 in Si or Ge), this method was 0.17 eV off on average, or 13% of the gap (32% at worst), and mostly too high, where guessing mid-gap is 25% off. Any that it didn't find in the gap (6) count as at its edge. That passed our mark. It gave no value for 2 more. The tests of the method as it's run here weren't blind: the calculation, and our rules for which values count, were refined after results on those cases had been seen, though nothing was fitted to them."}, "values": {"host_band_gap_eV": 6.0, "stable_charges": [4, 1, 0, -1, -2], "further_charges_may_be_stable": true, "transition_levels": [{"charges": "+4/+1", "above_valence_band_eV": 0.86, "below_conduction_band_eV": 5.14}, {"charges": "+1/0", "above_valence_band_eV": 1.53, "below_conduction_band_eV": 4.48}, {"charges": "0/-1", "above_valence_band_eV": 2.34, "below_conduction_band_eV": 3.67}, {"charges": "-1/-2", "above_valence_band_eV": 2.95, "below_conduction_band_eV": 3.06}], "capture_of_a_carrier": {"charge_before": -1, "captures": "electron", "zero_phonon_line_eV": 3.06, "relaxation_energy_eV": 0.6, "mean_phonon_energy_meV": 78, "huang_rhys_factor": 7.6, "classical_barrier_to_nonradiative_capture_eV": 2.54, "emission_peak_if_radiative_eV": 2.46, "emission_width_at_300_K_eV": 0.53}}}}, "agreement": "The functionals r²SCAN, HSE06 and DD-RSH-CAM agree that this defect can turn positive (a donor level) or negative (an acceptor level), but not on its charges: in r²SCAN it is stable at a charge of +2, +1, 0, −1 and −2; in HSE06 and DD-RSH-CAM at +4, +1, 0, −1 and −2. A level counts here however deep it is, and needn't dope the crystal. Further charges may be stable in HSE06 and DD-RSH-CAM. Of the levels that can be compared, (+4/+1) differs most: HSE06 and DD-RSH-CAM put it 4% and 14% of the way up their gaps, and differ by 10% of the gap. These results aren't independent: the hybrids start from r²SCAN's structures and spins, from each other's, or from their own with a further hole, and try no other charge, and r²SCAN takes HSE06's band edges. At a charge of 0 the two hybrids ended in different structures. Each tried the other's only where its notes say so, and no value of r²SCAN's comes from either. At a charge of +2 their spins differ, with a net moment of 2 μB in r²SCAN, 0 μB in HSE06 and 2 μB in DD-RSH-CAM. At a charge of 0 their spins differ, with a net moment of 2 μB in r²SCAN, 0 μB in HSE06 and 2 μB in DD-RSH-CAM.", "formation_energy_from_the_elements_in_mid_gap": {"about": "The guest comes from its element at 0 K, and any atom that it replaces returns to its own, so no compound limits their chemical potentials. The Fermi level is in the middle of HSE06's gap, and each method has its own lowest charge there. The elements have r²SCAN's structures and magnetic orders in each method, but for weak moments and moves worth under 0.05 eV, and any change that r²SCAN found in a larger supercell is added in each, unless the notes on HSE06 say otherwise. Unless it's noted otherwise, the r²SCAN and rev-vdW-DF2 values are VASP's, shifted by our DFT code's difference from it on single points in r²SCAN. The HSE06 value comes from the same code and supercells as its levels, with no dispersion forces. The rev-vdW-DF2 value comes from single points in VASP on r²SCAN's structures and spins, at each charge within 0.5 eV of the lowest in r²SCAN. HSE06's and rev-vdW-DF2's formation energies haven't been checked against measurements.", "r²SCAN": {"program": "VASP, shifted towards our DFT code", "charge": -2, "energy_eV": 7.4}, "HSE06": {"program": "our DFT code", "charge": -2, "energy_eV": 7.23, "by_charge_with_fermi_level_at_valence_band_top_eV": {"+4": 6.34, "+1": 7.01, "0": 8.18, "−1": 10.09, "−2": 12.57}}, "rev-vdW-DF2": {"program": "VASP, shifted towards our DFT code", "charge": -2, "energy_eV": 7.02}, "agreement": {"on_the_sign": "they agree", "spread_eV": 0.38, "spread_as_percent_of_the_mean_size": 5}}, "explaining_quantities": {"about": "These are for the first supercell, and the charges that came out stable, except those whose energy is only an estimate. Each functional relaxes from the last one's structure, and stops once it's predicted to gain under 8 meV more (16 in r²SCAN, after its first step), so distances may be a few hundredths of an Å off its own minimum, or still the last one's. One k-point can split bonds that should be equal, by as much as 6% for a soft centre in a narrow gap, and so a splitting of that size doesn't show a real distortion. A guest's move off its site may be false too. Orbitals are Kohn–Sham ones at the supercell's one k-point, which misses the band edges, and count from that functional's own valence-band top with no correction for the cell's charge, so they aren't transition levels. The nearest atoms needn't all be bonded.", "host_band_edges_on_r²SCAN's_structure_with_the_mean_potentials_aligned": {"r²SCAN": {"valence_band_top_eV": 0.0, "conduction_band_bottom_eV": 4.67}, "HSE06": {"valence_band_top_eV": -0.62, "conduction_band_bottom_eV": 4.72}}, "host_static_permittivity_in_r²SCAN_principal_values": [8.4, 8.5, 10.1], "r²SCAN": {"moments_and_shares": "within VASP's atomic spheres", "nearest_atoms_of_the_replaced_atom_Å": {"N": [1.87, 1.87, 1.93, 1.95]}, "by_charge": {"+2": {"is_settled": false, "nearest_atoms_Å": {"N": [2.08, 2.08, 2.11, 2.17, 2.35]}, "guest_off_its_site_Å": 0.31, "largest_move_of_a_host_atom_Å": 0.34, "the_cell's_moment_μB": 2, "moment_on_the_guest_μB": 0.4, "highest_filled_orbital": {"eV": 0.06, "percent_on_the_guest": 27}, "lowest_empty_orbital": {"eV": 0.43, "percent_on_the_guest": 25}}, "+1": {"nearest_atoms_Å": {"N": [2.12, 2.15, 2.15, 2.17, 2.35]}, "guest_off_its_site_Å": 0.32, "largest_move_of_a_host_atom_Å": 0.41, "the_cell's_moment_μB": 1, "moment_on_the_guest_μB": 0.21, "highest_filled_orbital": {"eV": 0.3, "percent_on_the_guest": 24}, "lowest_empty_orbital": {"eV": 1.11, "percent_on_the_guest": 33}}, "0": {"is_settled": false, "nearest_atoms_Å": {"N": [2.13, 2.16, 2.16, 2.28]}, "guest_off_its_site_Å": 0.2, "largest_move_of_a_host_atom_Å": 0.4, "the_cell's_moment_μB": 2, "moment_on_the_guest_μB": 0.53, "highest_filled_orbital": {"eV": 0.63, "percent_on_the_guest": 34}, "lowest_empty_orbital": {"eV": 1.36, "percent_on_the_guest": 37}}, "-1": {"nearest_atoms_Å": {"N": [2.18, 2.18, 2.24, 2.33]}, "guest_off_its_site_Å": 0.15, "largest_move_of_a_host_atom_Å": 0.49, "the_cell's_moment_μB": 1, "moment_on_the_guest_μB": 0.27, "highest_filled_orbital": {"eV": 0.99, "percent_on_the_guest": 42}, "lowest_empty_orbital": {"eV": 1.46, "percent_on_the_guest": 41}}, "-2": {"nearest_atoms_Å": {"N": [2.25, 2.3, 2.3, 2.31]}, "guest_off_its_site_Å": 0.23, "largest_move_of_a_host_atom_Å": 0.52, "the_cell's_moment_μB": 0, "highest_filled_orbital": {"eV": 1.3, "percent_on_the_guest": 42}, "lowest_empty_orbital": {"eV": 4.8, "percent_on_the_guest": 25}}}}, "HSE06": {"moments_and_shares": "Hirshfeld's and Voronoi's, in our DFT code", "nearest_atoms_of_the_replaced_atom_Å": {"N": [1.88, 1.88, 1.93, 1.96]}, "by_charge": {"+4": {"nearest_atoms_Å": {"N": [2.01, 2.07, 2.21], "Al": [2.69]}, "guest_off_its_site_Å": 0.68, "largest_move_of_a_host_atom_Å": 2.41, "the_cell's_moment_μB": 0, "highest_filled_orbital": {"eV": 0.12, "percent_on_the_guest": 16}, "lowest_empty_orbital": {"eV": 2.82, "percent_on_the_guest": 16}}, "+1": {"nearest_atoms_Å": {"N": [2.11, 2.12, 2.12, 2.14, 2.33]}, "guest_off_its_site_Å": 0.32, "largest_move_of_a_host_atom_Å": 0.38, "the_cell's_moment_μB": 1, "moment_on_the_guest_μB": 0.25, "highest_filled_orbital": {"eV": 0.29, "percent_on_the_guest": 18}, "lowest_empty_orbital": {"eV": 1.92, "percent_on_the_guest": 25}}, "0": {"nearest_atoms_Å": {"N": [2.13, 2.16, 2.17, 2.22, 2.34]}, "guest_off_its_site_Å": 0.3, "largest_move_of_a_host_atom_Å": 0.41, "the_cell's_moment_μB": 0, "highest_filled_orbital": {"eV": 0.91, "percent_on_the_guest": 23}, "lowest_empty_orbital": {"eV": 2.81, "percent_on_the_guest": 32}}, "-1": {"nearest_atoms_Å": {"N": [2.14, 2.14, 2.22, 2.33]}, "guest_off_its_site_Å": 0.12, "largest_move_of_a_host_atom_Å": 0.46, "the_cell's_moment_μB": 1, "moment_on_the_guest_μB": 0.35, "highest_filled_orbital": {"eV": 0.98, "percent_on_the_guest": 29}, "lowest_empty_orbital": {"eV": 2.31, "percent_on_the_guest": 33}}, "-2": {"nearest_atoms_Å": {"N": [2.23, 2.28, 2.28, 2.31]}, "guest_off_its_site_Å": 0.21, "largest_move_of_a_host_atom_Å": 0.5, "the_cell's_moment_μB": 0, "highest_filled_orbital": {"eV": 1.33, "percent_on_the_guest": 31}, "lowest_empty_orbital": {"eV": 5.74, "percent_on_the_guest": 18}}}}, "DD-RSH-CAM": {"moments_and_shares": "Hirshfeld's and Voronoi's, in our DFT code", "nearest_atoms_of_the_replaced_atom_Å": {"N": [1.87, 1.87, 1.94, 1.96]}, "by_charge": {"+4": {"nearest_atoms_Å": {"N": [2.01, 2.07, 2.35], "Al": [2.68]}, "guest_off_its_site_Å": 0.72, "largest_move_of_a_host_atom_Å": 2.51, "the_cell's_moment_μB": 0, "highest_filled_orbital": {"eV": 0.14, "percent_on_the_guest": 17}, "lowest_empty_orbital": {"eV": 3.72, "percent_on_the_guest": 17}}, "+1": {"nearest_atoms_Å": {"N": [2.12, 2.14, 2.14, 2.15, 2.36]}, "guest_off_its_site_Å": 0.31, "largest_move_of_a_host_atom_Å": 0.39, "the_cell's_moment_μB": 1, "moment_on_the_guest_μB": 0.2, "highest_filled_orbital": {"eV": 0.26, "percent_on_the_guest": 17}, "lowest_empty_orbital": {"eV": 2.88, "percent_on_the_guest": 22}}, "0": {"nearest_atoms_Å": {"N": [2.13, 2.14, 2.14, 2.29]}, "guest_off_its_site_Å": 0.19, "largest_move_of_a_host_atom_Å": 0.38, "the_cell's_moment_μB": 2, "moment_on_the_guest_μB": 0.56, "highest_filled_orbital": {"eV": 0.71, "percent_on_the_guest": 22}, "lowest_empty_orbital": {"eV": 3.1, "percent_on_the_guest": 27}}, "-1": {"nearest_atoms_Å": {"N": [2.15, 2.15, 2.24, 2.35]}, "guest_off_its_site_Å": 0.11, "largest_move_of_a_host_atom_Å": 0.47, "the_cell's_moment_μB": 1, "moment_on_the_guest_μB": 0.34, "highest_filled_orbital": {"eV": 1.0, "percent_on_the_guest": 26}, "lowest_empty_orbital": {"eV": 3.21, "percent_on_the_guest": 32}}, "-2": {"nearest_atoms_Å": {"N": [2.25, 2.29, 2.29, 2.33]}, "guest_off_its_site_Å": 0.19, "largest_move_of_a_host_atom_Å": 0.51, "the_cell's_moment_μB": 0, "highest_filled_orbital": {"eV": 1.33, "percent_on_the_guest": 28}, "lowest_empty_orbital": {"eV": 6.59, "percent_on_the_guest": 17}}}}}, "structure": {"host": {"relaxed_in": "r²SCAN", "relaxed_by": "our DFT code", "cell": {"a": 10.037, "b": 6.322, "c": 7.426, "beta": 132.42}, "sites": [["Sc", "2a", 0, 0, 0], ["Al", "2a", 0.0914, 0, 0.6677], ["Al", "2a", 0.5068, 0, 0.0055], ["Al", "2a", 0.5827, 0, 0.6645], ["Al", "4b", 0.2545, 0.253, 0.5017], ["Al", "4b", 0.3413, 0.2476, 0.1728], ["N", "2a", 0.2063, 0, 1.0004], ["N", "2a", 0.2828, 0, 0.6684], ["N", "2a", 0.7005, 0, 0.0034], ["N", "2a", 0.7621, 0, 0.6476], ["N", "4b", 0.0329, 0.2643, 0.1804], ["N", "4b", 0.4455, 0.2523, 0.5034]], "starting_structure": "an ordered model of a disordered alloy, made by putting other elements into a structure from the Materials Project or the Crystallography Open Database and relaxing it with the learned potential PET-OMat"}, "defect_in_r²SCAN": {"supercell_vectors_Å": [[-5.012, 6.322, 5.48], [5.012, 6.322, -5.48], [-5.026, 6.322, -5.484]], "the_16_nearest_atoms_from_the_guest_by_charge_Å": {"+2, not settled": [["N", -0.37, -1.61, 1.26], ["N", -0.37, 1.61, 1.26], ["N", -0.29, 0.0, -2.09], ["N", 2.17, 0.0, 0.07], ["N", -2.35, 0.0, 0.05], ["Al", -2.18, 0.0, -1.9], ["Al", -2.23, 1.65, 1.1], ["Al", -2.23, -1.65, 1.1], ["Sc", 0.27, -3.17, 0.07], ["Sc", 0.27, 3.18, 0.07], ["Al", 0.33, 1.67, -2.73], ["Al", 0.33, -1.67, -2.73], ["Al", 2.75, 0.0, -1.79], ["Al", 0.37, -1.58, 2.96], ["Al", 0.37, 1.58, 2.96], ["Al", 2.81, -1.59, 1.03]], "+1": [["N", -0.3, 0.0, -2.1], ["N", -0.37, -1.63, 1.35], ["N", -0.37, 1.63, 1.35], ["N", 2.16, 0.0, 0.11], ["N", -2.35, 0.0, 0.1], ["Al", -2.17, 0.0, -1.86], ["Al", -2.21, -1.64, 1.17], ["Al", -2.21, 1.64, 1.16], ["Sc", 0.25, -3.14, 0.13], ["Sc", 0.25, 3.14, 0.13], ["Al", 0.31, -1.67, -2.68], ["Al", 0.31, 1.67, -2.68], ["Al", 2.74, 0.0, -1.73], ["Al", 2.78, -1.58, 1.09], ["Al", 2.78, 1.58, 1.09], ["Al", 0.33, -1.56, 3.02]], "0, not settled": [["N", -0.55, 0.0, -2.06], ["N", -0.62, -1.58, 1.33], ["N", -0.62, 1.58, 1.33], ["N", 2.28, 0.0, 0.16], ["N", -2.88, 0.0, 0.13], ["Al", -2.43, 0.0, -1.74], ["Sc", 0.03, -3.1, 0.16], ["Al", 2.58, 0.0, -1.73], ["Sc", 0.03, 3.1, 0.16], ["Al", 0.08, -1.65, -2.65], ["Al", 0.09, 1.65, -2.65], ["Al", -2.47, -1.56, 1.14], ["Al", -2.47, 1.57, 1.14], ["Al", 2.64, -1.6, 1.12], ["Al", 2.64, 1.61, 1.12], ["Al", 0.1, -1.56, 3.01]], "-1": [["N", -0.87, -1.58, 1.23], ["N", -0.87, 1.58, 1.23], ["N", -0.78, 0.0, -2.1], ["N", 2.33, 0.0, 0.07], ["Al", 2.42, 0.0, -1.81], ["Sc", -0.15, -3.07, 0.08], ["Sc", -0.15, 3.07, 0.08], ["Al", 2.49, -1.6, 1.03], ["Al", 2.49, 1.6, 1.03], ["Al", -0.12, -1.61, -2.72], ["Al", -0.12, 1.61, -2.72], ["Al", -2.63, 0.0, -1.79], ["N", -3.18, 0.0, 0.04], ["Al", -2.71, -1.54, 1.03], ["Al", -0.1, 1.56, 2.89], ["Al", -2.71, 1.54, 1.03]], "-2": [["N", -0.88, 0.0, -2.07], ["N", -0.94, -1.66, 1.3], ["N", -0.94, 1.66, 1.3], ["N", 2.3, 0.0, 0.15], ["Al", 2.34, 0.0, -1.73], ["Sc", -0.2, -3.06, 0.13], ["Sc", -0.2, 3.06, 0.13], ["Al", -0.19, -1.6, -2.64], ["Al", -0.19, 1.61, -2.64], ["Al", 2.42, -1.6, 1.1], ["Al", 2.42, 1.6, 1.1], ["Al", -2.7, 0.0, -1.72], ["N", -3.24, 0.0, 0.12], ["Al", -0.18, -1.57, 2.92], ["Al", -0.18, 1.57, 2.92], ["Al", -2.74, -1.55, 1.09]]}}}, "notes": {"on all the methods": ["Charges from +4 to −4 were calculated, in a supercell of 64 atoms whose images lie 9.8 Å apart. There, at one mean-value k-point, away from Γ, VASP relaxed 247 defect structures with PBEsol, and then, with r²SCAN, the best at each charge that the defect held. A relaxation stops, often at its first step in the second functional, once it is predicted to gain under 4 meV more in the first or 8 meV in the second (16 after its first step), and that gain is counted. One that runs out of steps may have up to 50 meV left. The size correction (after Kumagai and Oba) uses a static permittivity of 8.4 to 10.1 by axis. Of the structures in PBEsol, 76 began from random distortions on the reported site, at charges of +4, +3, +2, +1, 0, −1, −2, −3 and −4. Where PBEsol left other forms near the best there, the lowest few were relaxed in r²SCAN too. Last, 13 in PBEsol began from the best structure of a nearby charge. That stage found no clearly lower state that is counted. Since the first supercell's size can decide between close structures, two more of them, at a charge of −1, were relaxed in r²SCAN in a larger one too. No clearly lower state came of that. Each of three sites of Al had its own search through the charges. The numbers here are for the site Al2, on which the defect costs least in r²SCAN, to within 0.1 eV, in mid-gap. Of the five sites that Al has, only three were calculated.", "The levels on the other sites are only for information, and are from r²SCAN's energies in the first supercell, counted from HSE06's valence-band top. On Al1 it costs 0.36 eV more in mid-gap, and has (+2/+1) at 0.36 eV; (+1/0) at 1.28 eV; (0/−1) at 2.14 eV; (−1/−2) at 2.76 eV. On Al4 it costs 0.55 eV more in mid-gap, and has (+2/+1) at 0.42 eV; (+1/0) at 1.29 eV; (0/−1) at 2.10 eV; (−1/−2) at 2.86 eV.", "An electron that might trap itself beside it wasn't sought.", "Only the nearest neighbours are listed, so longer bonds may be left out.", "An element's sites are numbered in the order in which the structure lists them.", "Every value leaves out spin–orbit coupling, which in r²SCAN hardly changes the host's gap. It is strong in the 5d shell of Au, so any level or spin that involves that shell is less sure.", "The host was relaxed with its symmetry kept. On a coarser k-mesh that both codes took, VASP's gap with the supercell's PAW files differs from our DFT code's in HSE06 by −0.011 eV (−0.2%), and in DD-RSH-CAM by −0.051 eV (−0.8%). The conduction-band bottom is set by our DFT code's gap, so depths below it from VASP's cells would change by as much against VASP's own.", "DD-RSH-CAM's share of exact exchange comes from the electronic permittivity in r²SCAN, and wasn't made self-consistent. Fitted to the screening in the random-phase approximation on r²SCAN's bands, its inverse range is 1.42 Å⁻¹.", "The search can still miss a lower structure. In 91 settled defects of a random sample, twelve further random starting structures at each charge that they held lowered the least energy at some Fermi level by over 0.1 eV in 11, in r²SCAN's first supercell. The median of those falls was 0.4 eV (17% of the gap), and the largest 1.9 eV. Counting unstable charges too, 27 of 424 states fell by over 0.1 eV. This record's values include no such further random structures.", "To scale any error here, 0.1 eV is 1.9% of this crystal's gap in HSE06. The tests and other runs of ours that the methods' notes cite mostly used earlier builds of the programs."], "on r²SCAN": ["Aligned by the mean electrostatic potential, HSE06's valence-band top lies 0.62 eV below r²SCAN's, and its conduction-band bottom 0.05 eV above r²SCAN's, whose gap is 4.67 eV with the supercell's settings. Unless it is said below, a deep level stays put while those edges move, so its depth changes by that edge's shift.", "With r²SCAN, VASP also relaxed the states that are stable or nearly so in a larger supercell, of 128 atoms whose images lie 11.9 Å apart, and corrected them likewise. That changed their energies by +0.34 eV at +4, +0.07 eV at +3, −0.02 eV at +2, +0.06 eV at +1, +0.03 eV at 0, +0.19 eV at −1, +0.27 eV at −2 and +0.60 eV at −4. The results include those changes, while the structures and the relaxation that follows a capture are the first cell's. Any other charge takes the change of the nearest one that was repeated. Counting from the valence-band top, the first cell alone gave (+2/+1) at 0.44 eV; (+1/0) at 1.43 eV; (0/−1) at 1.94 eV; (−1/−2) at 2.58 eV. A still larger cell might move (0/−1) and the formation energy by up to as much again, either way.", "At a charge of 0, with two unpaired electrons and 49% of the atoms' spin on one Au and one N, it has 4 N at 2.13 to 2.28 Å, where Al had 4 N at 1.87 to 1.95 Å. At a charge of −1, with one unpaired electron and 81% of the atoms' spin on one Au and two N, it has 4 N at 2.18 to 2.33 Å, where Al had 4 N at 1.87 to 1.95 Å. At a charge of +1, with one unpaired electron and 80% of the atoms' spin on one Au and two N, it has 5 N at 2.12 to 2.35 Å, where Al had 4 N at 1.87 to 1.95 Å, and lies 0.3 Å off the site. At a charge of +2, with two unpaired electrons and 67% of the atoms' spin on one Au and two N, it has 5 N at 2.08 to 2.35 Å, where Al had 4 N at 1.87 to 1.95 Å, and lies 0.3 Å off the site. At a charge of −2, it has 4 N at 2.25 to 2.31 Å, where Al had 4 N at 1.87 to 1.95 Å.", "At a charge of +4 it or the atoms near it can rearrange, but the best such structure that was found misses being stable by 0.37 eV where it comes nearest: it has 3 N at 2.00 to 2.06 Å, where Al had 4 N at 1.87 to 1.95 Å (of which 1 N is now 2.77 Å away), and lies 0.7 Å off the site, and one N atom has moved 2.2 Å off its site, and two N have formed a bond of 1.20 Å.", "These energies put the crystal 84 meV per atom above its competing phases of other formulas, so it is taken as level with them, which narrows the chemical potentials' range or fixes them.", "At a charge of −1 the defect can capture an electron from the conduction-band bottom, which frees 2.68 eV. The atoms then move, by 1.4 amu^½ Å in mass-weighted distance, and give 0.52 eV to phonons, so the emission peaks at 2.16 eV. Of that relaxation, 0.24 eV is the correction for the cell's size, mostly for the ions' polarisation beyond it. The motion and its forces are only those within the cell. By the forces that set off that motion, the phonons' mean energy is 78 meV, and so the Huang–Rhys factor is 6.6. That makes the band 0.47 eV wide at half its height in the cold, and 0.50 eV at 300 K. The two states' parabolas cross 2.3 eV up, which is the classical barrier to capture without light. Any error in HSE06's gap passes into these energies. Stiff modes rule the phonons' mean energy, so the Huang–Rhys factor is a lower bound. This isn't the light of a transition within Au's own d or f shells, which wasn't calculated. In our tests of an earlier version of this method in GaN, emission peaks were 0.15 to 0.9 eV too low, or 4 to 26% of its gap.", "Where Au has a partly filled d or f shell, its levels are less sure, since r²SCAN misplaces such a shell. The spin isn't settled, since in the first supercell, with no unpaired electrons the charge of +2 lies only about 0.01 eV higher than with two; and with no unpaired electrons the charge of 0 lies only about 0.01 eV higher than with two.", "N₂ is taken as no richer than at 1000 K and 1 bar, and all else is at 0 K. With the Fermi level less than 0.09 eV below the conduction-band bottom its energy is below zero, so it would form until it had pushed the Fermi level back. No growth is in equilibrium with so unstable a crystal. ", "At a charge of +3, where it isn't stable, the last carriers may be the band's own, which only so small a cell holds near the defect. The size correction reaches 3.9 eV in the first supercell, so the energy at a charge of +4, +3 and −4 is less sure. The level (+2/+1) lies inside r²SCAN's own valence band, and would leave the gap if it moved with that edge to HSE06's. By this method, the last hole at a charge of +2 is bound hardly more deeply, if at all, than one that traps itself in the perfect crystal, which gains 0.40 eV with its self-interaction avoided. So it may belong or pass to the host, and that charge may not be stable. HSE06 often makes so wide a gap too narrow, by a few tenths of an eV or, in the widest, by over 2 eV, so levels may lie further from one edge or both than is given, and one just inside the true gap may be missed. The edges' error also passes into the formation energies of charged states, and of those with a shallow or localised carrier.", "The chemical potentials rest on energies at 0 K in r²SCAN, by our DFT code, of the elements, the host and any competing phases, each relaxed within its symmetry and searched for lower magnetic states in small cells. Those phases were picked from lists of known and predicted crystals by earlier calculations and learned potentials' estimates, so one may have been missed. Unmeasured cells that seem to be only the host with a little of the guest weren't counted."], "on HSE06": ["Our DFT code then relaxed the perfect cell and twelve of the defect's structures in HSE06, on the same lattice. The perfect cell's atoms moved by up to 0.01 Å, which gained 0.01 eV, and the defect's structures were given the same moves beforehand. The valence-band top and the gap of 5.35 eV are HSE06's by our DFT code for the crystal's own cell, whose atoms were relaxed likewise, but on a k-mesh and with its symmetry kept. That hardly changed the gap.", "At each structure's end our DFT code searched for a lower electronic state, with the net spin free. The atoms were held in that search, so it can miss a state that is lower only once they have moved. For the states that count it found none more than 0.03 eV lower.", "With r²SCAN, VASP also relaxed the states that are stable or nearly so in a larger supercell, of 128 atoms whose images lie 11.9 Å apart, and corrected them likewise. That changed their energies by +0.34 eV at +4, +0.07 eV at +3, −0.02 eV at +2, +0.06 eV at +1, +0.03 eV at 0, +0.19 eV at −1, +0.27 eV at −2 and +0.60 eV at −4. HSE06 wasn't run in that cell, and its energies at those charges are given the same changes. A still larger cell might move a level by up to as much again, either way. Any other charge takes the change of the nearest one that was repeated.", "As the Fermi level rises through the gap, the defect's charge goes from +4 to +1, then 0, then −1, then −2. (+4/+1) lies 0.23 eV above the valence-band top and 5.12 eV below the conduction-band bottom. It takes more than one electron at once (negative U), and there the charge +3 lies 0.79 eV higher and +2 lies 0.00 eV higher. (+1/0) lies 1.17 eV above the valence-band top and 4.18 eV below the conduction-band bottom. (0/−1) lies 1.91 eV above the valence-band top and 3.43 eV below the conduction-band bottom. (−1/−2) lies 2.48 eV above the valence-band top and 2.87 eV below the conduction-band bottom.", "Counting from the valence-band top, the study from r²SCAN's energies, in the same gap, has (+2/+1) at 0.52 eV; (+1/0) at 1.40 eV; (0/−1) at 2.10 eV; (−1/−2) at 2.67 eV.", "At a charge of 0, it has 5 N at 2.13 to 2.34 Å, where Al had 4 N at 1.88 to 1.95 Å, and lies 0.3 Å off the site. At a charge of +1, with one unpaired electron and 75% of the atoms' spin on two N and one Au, it has 5 N at 2.11 to 2.33 Å, where Al had 4 N at 1.88 to 1.95 Å, and lies 0.3 Å off the site. At a charge of −1, with one unpaired electron and 74% of the atoms' spin on one Au and two N, it has 4 N at 2.14 to 2.33 Å, where Al had 4 N at 1.88 to 1.95 Å. At a charge of −2, it has 4 N at 2.23 to 2.31 Å, where Al had 4 N at 1.88 to 1.95 Å. At a charge of +4, it has 3 N at 2.01 to 2.21 Å, where Al had 4 N at 1.88 to 1.95 Å (of which 1 N is now 2.87 Å away), and lies 0.7 Å off the site, and one N atom has moved 2.4 Å off its site, and two N have formed a bond of 1.13 Å.", "At a charge of −4 it can rearrange, but the best such structure that was found misses being stable by 0.59 eV where it comes nearest: it has 4 N at 2.37 to 2.87 Å and 4 Al at 2.80 to 2.89 Å, where Al had 4 N at 1.88 to 1.95 Å, and lies 0.4 Å off the site, and one N atom has moved 1.3 Å away from the defect's site.", "The defect's own relaxation in HSE06 gained 0.28 eV at +4, 0.06 eV at +3, 0.04 eV at +2, 0.02 eV at +1, 0.02 eV at 0, 0.01 eV at −1, 0.01 eV at −2, 0.01 eV at −3 and 0.02 eV at −4.", "At a charge of −1 the defect can capture an electron from the conduction-band bottom, which frees 2.87 eV. The atoms then move, by 1.4 amu^½ Å in mass-weighted distance, and give 0.58 eV to phonons, so the emission peaks at 2.29 eV. Of that relaxation, 0.24 eV is the correction for the cell's size, mostly for the ions' polarisation beyond it. The motion and its forces are only those within the cell. By the forces that set off that motion, the phonons' mean energy is 78 meV, and so the Huang–Rhys factor is 7.4. That makes the band 0.50 eV wide at half its height in the cold, and 0.53 eV at 300 K. The two states' parabolas cross 2.3 eV up, which is the classical barrier to capture without light. Any error in HSE06's gap passes into these energies. Stiff modes rule the phonons' mean energy, so the Huang–Rhys factor is a lower bound. This isn't the light of a transition within Au's own d or f shells, which wasn't calculated. This hybrid's light, as it's calculated here, wasn't checked against measurement.", "Where Au has a partly filled d or f shell, its levels are less sure, since its starting structures and spins come from semilocal functionals, and a hybrid too can misplace such a shell. That near the valence-band top, and at so high a charge, (+4/+1) may not lie in the gap at all, given the error of the correction for the cell's size.", "In the study in r²SCAN, the last hole at a charge of +4 is bound hardly more deeply, if at all, than one that traps itself in the perfect crystal, which gains 0.40 eV with its self-interaction avoided. So it may belong or pass to the host, and that charge may not be stable. HSE06 often makes so wide a gap too narrow, by a few tenths of an eV or, in the widest, by over 2 eV, so levels may lie further from one edge or both than is given, and one just inside the true gap may be missed."], "on DD-RSH-CAM": ["Our DFT code then relaxed the perfect cell and 15 of the defect's structures in DD-RSH-CAM, on the same lattice. The perfect cell's atoms moved by up to 0.01 Å, which gained 0.01 eV, and the defect's structures were given the same moves beforehand. The valence-band top and the gap of 6.00 eV are DD-RSH-CAM's by our DFT code for the crystal's own cell, whose atoms were relaxed likewise, but on a k-mesh and with its symmetry kept. That hardly changed the gap. DD-RSH-CAM's share of exact exchange falls from 100% at short range to 22% at long range, which is the inverse of the crystal's electronic permittivity, and is half way between at 0.3 Å.", "At each structure's end our DFT code searched for a lower electronic state, with the net spin free. The atoms were held in that search, so it can miss a state that is lower only once they have moved. For the states that count it found none more than 0.03 eV lower.", "At a charge of +2 the defect was also relaxed from the structure and spin that it first had in HSE06, which gave no clearly lower state that it holds tightly. At a charge of 0 the defect was also relaxed from the structure and spin that it first had in HSE06, which gave no clearly lower state that it holds tightly. At a charge of +1 the defect was also relaxed from this hybrid's state at a charge of 0, with a further hole put on another N nearby, which gave no clearly lower state with that hole trapped.", "With r²SCAN, VASP also relaxed the states that are stable or nearly so in a larger supercell, of 128 atoms whose images lie 11.9 Å apart, and corrected them likewise. That changed their energies by +0.34 eV at +4, +0.07 eV at +3, −0.02 eV at +2, +0.06 eV at +1, +0.03 eV at 0, +0.19 eV at −1, +0.27 eV at −2 and +0.60 eV at −4. DD-RSH-CAM wasn't run in that cell, and its energies at those charges are given the same changes. A still larger cell might move a level by up to as much again, either way. Any other charge takes the change of the nearest one that was repeated.", "As the Fermi level rises through the gap, the defect's charge goes from +4 to +1, then 0, then −1, then −2. (+4/+1) lies 0.86 eV above the valence-band top and 5.14 eV below the conduction-band bottom. It takes more than one electron at once (negative U), and there the charge +3 lies 1.18 eV higher and +2 lies 0.17 eV higher. (+1/0) lies 1.53 eV above the valence-band top and 4.48 eV below the conduction-band bottom. (0/−1) lies 2.34 eV above the valence-band top and 3.67 eV below the conduction-band bottom. (−1/−2) lies 2.95 eV above the valence-band top and 3.06 eV below the conduction-band bottom.", "Counting from the valence-band top, the study from r²SCAN's energies, in HSE06's gap of 5.3 eV, has (+2/+1) at 0.52 eV; (+1/0) at 1.40 eV; (0/−1) at 2.10 eV; (−1/−2) at 2.67 eV. That puts (+2/+1) 4.82 eV, (+1/0) 3.95 eV, (0/−1) 3.24 eV and (−1/−2) 2.68 eV below HSE06's conduction-band bottom.", "At a charge of 0, with two unpaired electrons and 75% of the atoms' spin on one Au and three N, it has 4 N at 2.13 to 2.29 Å, where Al had 4 N at 1.87 to 1.96 Å. At a charge of +1, with one unpaired electron and 73% of the atoms' spin on two N and one Au, it has 5 N at 2.12 to 2.36 Å, where Al had 4 N at 1.87 to 1.96 Å, and lies 0.3 Å off the site. At a charge of −1, with one unpaired electron and 78% of the atoms' spin on one Au and two N, it has 4 N at 2.15 to 2.35 Å, where Al had 4 N at 1.87 to 1.96 Å. At a charge of −2, it has 4 N at 2.25 to 2.33 Å, where Al had 4 N at 1.87 to 1.96 Å. At a charge of +4, it has 3 N at 2.01 to 2.35 Å, where Al had 4 N at 1.87 to 1.96 Å (of which 1 N is now 2.91 Å away), and lies 0.7 Å off the site, and one N atom has moved 2.5 Å off its site, and two N have formed a bond of 1.10 Å.", "At a charge of −4 it can rearrange, but the best such structure that was found misses being stable by 0.53 eV where it comes nearest: it has 4 N at 2.38 to 2.88 Å and 3 Al at 2.82 to 2.87 Å, where Al had 4 N at 1.87 to 1.96 Å, and lies 0.4 Å off the site, and one N atom has moved 1.3 Å away from the defect's site.", "The defect's own relaxation in DD-RSH-CAM gained 0.59 eV at +4, 0.17 eV at +3, 0.13 eV at +2, 0.01 eV at +1, 0.01 eV at 0, 0.01 eV at −1, 0.02 eV at −2, 0.02 eV at −3 and 0.05 eV at −4.", "At a charge of −1 the defect can capture an electron from the conduction-band bottom, which frees 3.06 eV. The atoms then move, by 1.4 amu^½ Å in mass-weighted distance, and give 0.60 eV to phonons, so the emission peaks at 2.46 eV. Of that relaxation, 0.25 eV is the correction for the cell's size, mostly for the ions' polarisation beyond it. The motion and its forces are only those within the cell. By the forces that set off that motion, the phonons' mean energy is 78 meV, and so the Huang–Rhys factor is 7.6. That makes the band 0.51 eV wide at half its height in the cold, and 0.53 eV at 300 K. The two states' parabolas cross 2.5 eV up, which is the classical barrier to capture without light. Any error in DD-RSH-CAM's gap passes into these energies. Stiff modes rule the phonons' mean energy, so the Huang–Rhys factor is a lower bound. This isn't the light of a transition within Au's own d or f shells, which wasn't calculated. This hybrid's light, as it's calculated here, wasn't checked against measurement.", "Where Au has a partly filled d or f shell, its levels are less sure, since its starting structures and spins come from semilocal functionals, and a hybrid too can misplace such a shell.", "In the study in r²SCAN, the last hole at a charge of +4 is bound hardly more deeply, if at all, than one that traps itself in the perfect crystal, which gains 0.40 eV with its self-interaction avoided. So it may belong or pass to the host, and that charge may not be stable.", "The search can miss holes that are trapped on separate anions, and the hybrid was given a further start for them only where its notes say so, on one choice of atoms. So a state with several holes may lie lower than any here, by some tenths of an eV or more, which would move or add levels on the valence band's side.", "No charge more positive than +4 was calculated, though it may reach one, so a level may be missing, and the formation energy too high.", "A further hole began with its spin parallel to the others. "]}, "run_times": ["HSE06 single point, with a search for lower states, in our DFT code, 2 runs (64 atoms): 67 to 113 s each on 8 vCPUs (AMD EPYC).", "HSE06 relaxation, with a search for lower states, in our DFT code, 13 runs (64 atoms): 65 to 2,016 s each on 8 vCPUs (AMD EPYC, Intel Xeon).", "HSE06 band edges of the host in our DFT code (16 atoms): 15 s on 16 vCPUs (AMD EPYC).", "HSE06 relaxation of the host's own cell in our DFT code (16 atoms): 73 s on 8 vCPUs (Intel Xeon).", "HSE06 band edges of the host in our DFT code (16 atoms): 43 s on 8 vCPUs (AMD EPYC).", "DD-RSH-CAM single point, with a search for lower states, in our DFT code, 2 runs (64 atoms): 104 to 198 s each on 8 vCPUs (AMD EPYC, Intel Xeon).", "DD-RSH-CAM relaxation, with a search for lower states, in our DFT code, 16 runs (64 atoms): 95 to 5,184 s each on 8 vCPUs (AMD EPYC, Intel Xeon).", "DD-RSH-CAM band edges of the host in our DFT code (16 atoms): 23 s on 16 vCPUs (AMD EPYC).", "DD-RSH-CAM relaxation of the host's own cell in our DFT code (16 atoms): 127 s on 8 vCPUs (Intel Xeon).", "DD-RSH-CAM band edges of the host in our DFT code (16 atoms): 192 s on 8 vCPUs (Intel Xeon).", "HSE06 single point of a reference in our DFT code, 2 runs (1 atoms): 12 to 36 s each on 8 vCPUs (AMD EPYC).", "r²SCAN single point, with a search for lower states, in our DFT code, 6 runs (64 atoms): 20 to 117 s each on 8 vCPUs (AMD EPYC, Intel Xeon).", "r²SCAN single point of a reference in our DFT code, 2 runs (1 atoms): 3 to 6 s each on 8 vCPUs (AMD EPYC, Intel Xeon).", "G₀W₀ of the host in our DFT code (16 atoms): 19 s on 16 vCPUs (AMD EPYC).", "G₀W₀ of a doped supercell in our DFT code (64 atoms): 49 s on 16 vCPUs (AMD EPYC)."]}